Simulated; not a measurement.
{"formula": "CoPd8", "space_group": "I4/mmm", "property": "core-level shift in X-ray photoemission", "of": {"line": "Pd 3d", "reference": "palladium, in space group 225"}, "method": {"name": "r²SCAN without spin–orbit coupling, with a core electron lifted to the Fermi level on one atom in a supercell of 27 atoms, and the valence electrons relaxed (ΔSCF). Our own script subtracts the reference crystal's result", "program": "VASP 6.6.1", "known_error": "Our only tests on magnets were ten lines of Fe, Co, Ni, NiO, Co₃Sn₂S₂, CuBi₂O₄ and VN (to which r²SCAN gives moments), of which divalent Cu's lay 1.5 eV below the measured one, and the others from 0.7 below to 0.4 above, while in ionic oxides without moments most lines were about 1 eV too high."}, "notes": ["The sites of Pd are numbered as the structure lists them, and a value without a site is the mean over its atoms.", "A positive shift is a higher binding energy than the reference's. The initial-state part is from the level's depth in the ground state, and the screening part is positive where the hole is screened less well than in the reference. Satellites, vibrations and surfaces are left out.", "The level's depth is from the crystal's own cell, and the screening part from two runs of the supercell with the same settings, with the hole and without. There the hole's atom is a species of its own, and the others may have softer PAW files.", "The reference was calculated at its measured structure.", "The remaining notes are on the crystal's structure and ground state.", "r²SCAN can give a metal moments that are too large, or that the real one lacks, and can choose the wrong order."], "structure": {"cell": {"a": 8.248, "c": 3.873}, "sites": [["Co", "2a", 0, 0, 0], ["Pd", "8h", 0.3368, 0.3368, 0], ["Pd", "8i", 0.3296, 0, 0]], "relaxed_in": "r²SCAN", "starting_structure": "a calculated one from the Open Quantum Materials Database"}, "values": {"binding_energy_from_the_fermi_level_eV": 335.3, "binding_energy_shift_eV": 0.22, "initial_state_part_eV": 0.1, "screening_part_eV": 0.12, "binding_energy_from_the_fermi_level_by_site_eV": {"Pd1": 335.38, "Pd2": 335.21}, "binding_energy_shift_by_site_eV": {"Pd1": 0.3, "Pd2": 0.13}, "initial_state_part_by_site_eV": {"Pd1": 0.12, "Pd2": 0.08}, "screening_part_by_site_eV": {"Pd1": 0.19, "Pd2": 0.05}, "counted_from": "the Fermi level", "reference_counted_from": "the Fermi level"}, "ground_state": {"method": "r²SCAN", "program": "our DFT code", "energy_above_hull_meV_per_atom": 0, "magnetic_order": "ferromagnetic"}, "notes_on_the_results": {"notes": ["The spins were started in the crystal's ferromagnetic order. The reference, palladium, is calculated with no moments allowed, so any shift includes what the moments themselves do. The calculated moment on Pd, if it is real, would split the line into a multiplet. That is left out, since the level is averaged over both spins, so a spectrum's tallest peak may lie elsewhere. The hole changes its atom's valence moment from 0.4 to 0.0 μB at Pd1 and from 0.4 to 0.0 μB at Pd2. A real line then has satellites, and this is the energy of its best screened part."]}, "run_times": {"this_property": ["VASP, r²SCAN ground state with its core levels, 2 runs: 15 s (1 atom, 24×24×24 k-mesh) and 54 min (9 atoms, 648 k-points, spin-polarised) on 16 vCPUs (AMD EPYC).", "VASP, r²SCAN ΔSCF core-level binding energy from a ground state and a core-hole run, 3 runs (27 atoms): from 4.9 min (4×4×4 k-mesh) to 20 min (75 k-points, spin-polarised) on 16 vCPUs (AMD EPYC), summing to 43 min.", "Together these used 26 vCPU-hours.", "Its runs, timed or not, include those on its reference."]}}